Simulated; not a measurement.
{"property": "core-level binding energies and their shifts (XPS)", "surface": "Ir(111), with a quarter layer of O in fcc hollows (2×2)", "species": "SiH2 (silylene), after a reaction on the surface. It is split into SiH (bonded to the surface's Ir and O) and H (bonded to the surface's Ir). Within the adsorbate 1 Si–H bond opened. Within the slab 2 Ir–O bonds opened.", "structure_from": "r²SCAN+rVV10 in our DFT code relaxed it, after a search with a learned potential. That search was for the whole adsorbate and met this product on the way, so other products may lie lower, and the barrier to it wasn't calculated. In that functional it lies at -5.87 eV from the clean slab and the free adsorbate.", "series": ["Core levels of the products of the adsorption of SiHx on Ir(111), with a quarter layer of O in fcc hollows (2×2), changing the number of H"], "slab": "The slab was cut from the bulk crystal, with 4 atomic layers. The lowest 2 are held at the bulk's places. Here its cell has 64 Ir, 4 O, Si and 2 H in all, on 1.02 nm², which makes 0.98 of the added species per nm².", "definition": "A binding energy is the energy that takes one electron out of that atom's core shell, with the other electrons relaxed and the nuclei held, as in the main line of an X-ray photoelectron spectrum (XPS). It counts from the Fermi level. For a shift from a gas, the clean face's work function is added. A shift is this line less the other, so that a positive one is a higher binding energy. Its initial-state part is the change in the depth of the shell's Kohn–Sham level without a hole, and its final-state part is the rest, which is negative where the hole is better screened. Satellites, multiplets and vibrations are left out.", "method": "Plane-wave PAW DFT in VASP 6.6.1, in r²SCAN, RPBE and PBEsol, all on that one structure, with a cutoff of 450 eV, real-space projectors, Gaussian smearing of 0.15 eV, a shifted 3×3 mesh, and the Coulomb kernel cut off across the vacuum. The PAW files are Ir, O, Si_GW and H. Each energy is the difference of two self-consistent total energies, with and without the hole (ΔSCF). The hole is spherical and has no spin, and the rest of the core is frozen. The runs have no spin. The electron goes to the Fermi level. Our own classical correction, for a charge and its mirror image with the calculated dipole, takes out the repulsion of the hole's periodic images. Charges are Bader's, from critic2, and count the hole's own. They're only a rough guide to a shift, since a hole makes its atom's basin swell, and the border between two atoms of one element moves easily. So a species' gain of Bader electrons overstates what the hole draws from the slab, most of all where its atom is bonded to the surface. A bond here is a distance within about 0.4 Å of the sum of two covalent radii. For H that is 0.3 Å, so a line's fragment may be named without an H that bridges to the surface.", "scale": "The calculation gives only differences, so each functional is made to match one measured line of each element, which no shift depends on: Si 2p3/2 at 107.1 eV in SiH4 gas (our estimate from the 107.3 eV that Ozaki et al., 2016 give for Si 2p, which we take for the doublet's centre); Ir 4f7/2 at 60.8 eV from the Fermi level in iridium (as given by the X-Ray Data Booklet); O 1s at 539.9 eV in H2O gas (as given by Ozaki et al., 2016).", "known_errors": "Our lab check was on faces of metals, clean and with atoms or small molecules. r²SCAN missed 19 measured shifts of the substrate's own top atoms by 0.07 eV on average, or 20% of their mean size (RPBE by 0.06 eV and PBEsol by 0.06 eV), and by 0.1 at most, and had the right sign in 15 of the 15 of 0.2 eV or more. It missed 34 binding energies by 0.20 eV on average, or 0.05% (RPBE by 0.26 eV and PBEsol by 0.27 eV), and by 0.7 at most. In a change of those from one species or surface to another it missed by 0.29 eV, or 23% of the changes' mean size. That met our own marks. It had no case like this one, with such a species on this sort of substrate, so these values' errors may be larger. On the molecules by which we chose the PAW files, r²SCAN's shifts differed on average from those of all-electron PySCF, whose whole core relaxes, by 0.18 eV for Si (7%; 6 molecules; 0.11 eV in the final-state part alone) and 0.03 eV for O (2%; 8 molecules; 0.05 eV in the final-state part alone). No all-electron calculation has tested the frozen core of Ir. In tests on Al, Cu or Ru, a line moved by 0.02 eV on average and 0.07 at most with the holes twice as far apart, at the same coverage (6 holes, in PBEsol); by 0.01 eV on average and 0.02 at most with a finer k-mesh (6 holes, in PBEsol); by 0.04 eV on average and 0.14 at most with a cutoff of 600 eV and exact projectors (6 holes, in r²SCAN). At the top of a tall species the holes' distance moved one by 0.11 eV. No thicker slab of a metal was tested. No shift of a surface species from a free molecule was checked against measurements, and such a one also has the error of the face's vacuum level. The lines are for this coverage, and include the field of the species in the other cells. In three PBEsol tests outside metals, a quarter of the coverage moved a line by 0.14 to 0.37 eV, or 14 to 27% of the species' change to the vacuum level. A line also depends on its structure: bonds 0.02 Å shorter moved one molecule's Hf 4f by 0.22 eV.", "substrate": {"about": "Its own lines are of a hole in a supercell of 64 atoms of the bulk crystal, at the slab's calculated lattice. The scales' crystals have lattices of their own, so even a pure metal's line can differ a little from the one that sets its scale.", "binding_energy_eV": {"Ir 4f7/2": {"r²SCAN": 60.81, "RPBE": 60.81, "PBEsol": 60.81}}, "clean_face's_work_function_eV": {"r²SCAN": 5.71, "RPBE": 5.47, "PBEsol": 5.73}, "work_function_with_the_species_in_r²SCAN_eV": 5.8}, "lines": [{"line": "Si 2p3/2", "atom": "Si1", "which_is": "Si in SiH, bonded to H, and to O and 2 Ir of the surface", "atoms_like_it_with_itself": 1, "bond_lengths_ang": {"H": [1.48], "surface O": [1.62], "surface Ir": [2.35, 2.42]}, "height_over_the_clean_face's_outermost_heavy_atom_ang": 0.7, "binding_energy_eV": {"r²SCAN": 99.76, "RPBE": 99.81, "PBEsol": 99.83}, "shifts": [{"from": "free SiH2's Si bonded to 2 H", "eV": {"r²SCAN": -2.81, "RPBE": -3.02, "PBEsol": -2.85}, "initial-state_part_in_r²SCAN_eV": 0.97, "final-state_part_in_r²SCAN_eV": -3.78}], "in_r²SCAN": {"bader_charge_without_and_with_the_hole_e": [2.44, 1.49], "species'_gain_of_bader_electrons_with_the_hole": 1.63, "correction_for_the_hole's_images_already_included_eV": -0.01}}, {"line": "Ir 4f7/2", "atom": "Ir2", "which_is": "surface Ir bonded to H and 9 Ir, and to Si of the species", "atoms_like_it_with_itself": 1, "bond_lengths_ang": {"H": [1.61], "Ir": "2.71 to 2.79", "species Si": [2.42]}, "height_over_the_clean_face's_outermost_heavy_atom_ang": -1.1, "binding_energy_eV": {"r²SCAN": 60.62, "RPBE": 60.61, "PBEsol": 60.59}, "shifts": [{"from": "the substrate's own line", "eV": {"r²SCAN": -0.19, "RPBE": -0.19, "PBEsol": -0.22}, "initial-state_part_in_r²SCAN_eV": -0.47, "final-state_part_in_r²SCAN_eV": 0.28}], "in_r²SCAN": {"bader_charge_without_and_with_the_hole_e": [-0.31, -0.43], "correction_for_the_hole's_images_already_included_eV": 0.0}}, {"line": "O 1s", "atom": "O3", "which_is": "surface O bonded to Ir, and to Si of the species", "atoms_like_it_with_itself": 1, "bond_lengths_ang": {"Ir": [2.07], "species Si": [1.62]}, "height_over_the_clean_face's_outermost_heavy_atom_ang": 0.8, "binding_energy_eV": {"r²SCAN": 528.99, "RPBE": 529.11, "PBEsol": 529.26}, "in_r²SCAN": {"bader_charge_without_and_with_the_hole_e": [-1.26, -0.83], "correction_for_the_hole's_images_already_included_eV": -0.01}}, {"line": "Ir 4f7/2", "atom": "Ir4", "which_is": "surface Ir bonded to 9 Ir, and to Si of the species", "atoms_like_it_with_itself": 1, "bond_lengths_ang": {"Ir": "2.63 to 2.79", "species Si": [2.35]}, "height_over_the_clean_face's_outermost_heavy_atom_ang": -1.2, "binding_energy_eV": {"r²SCAN": 60.5, "RPBE": 60.5, "PBEsol": 60.49}, "shifts": [{"from": "the substrate's own line", "eV": {"r²SCAN": -0.31, "RPBE": -0.31, "PBEsol": -0.32}, "initial-state_part_in_r²SCAN_eV": -0.45, "final-state_part_in_r²SCAN_eV": 0.14}], "in_r²SCAN": {"bader_charge_without_and_with_the_hole_e": [-0.49, -0.6], "correction_for_the_hole's_images_already_included_eV": 0.0}}], "agreement_of_the_functionals": {"shifts_whose_sign_they_agree_on": 3, "shifts_whose_sign_they_disagree_on": 0, "their_mean_span": "0.08 eV, or 8% of the shifts' mean size"}, "clean_face's_top_atoms'_binding_energies_in_r²SCAN_eV": ["O bonded to 3 Ir, 0.0 Å deep: 530.22", "Ir bonded to O and 9 Ir, 1.2 Å deep: 60.71", "Ir bonded to 9 Ir, 1.3 Å deep: 60.08", "Ir bonded to 12 Ir, 3.4 Å deep: 60.88"], "structure": {"about": "In Å, with z along the outward normal. The atoms with lines are numbered, and the rest of the species and the slab's nearest atoms follow.", "cell_ang": [[10.844, 0.0, 0.0], [-5.422, 9.391, 0.0], [0.0, 0.0, 20.0]], "atoms": ["Si1 0.00 0.00 0.00", "Ir2 -1.51 -0.54 -1.80", "O3 -0.09 1.61 0.14", "Ir4 1.26 -0.56 -1.90", "H 0.06 -0.71 1.30", "H -1.88 -0.61 -0.24", "Ir -0.13 1.86 -1.91", "Ir 3.89 -0.52 -1.96", "Ir 2.54 -2.87 -1.88", "Ir -2.91 -2.87 -1.88", "Ir -4.22 -0.59 -1.89", "Ir -0.09 -2.90 -1.89", "Ir 1.22 -2.12 -4.12", "Ir -0.13 0.23 -4.10", "Ir 2.58 0.24 -4.14", "Ir 2.61 1.82 -1.97", "Ir -2.85 1.85 -1.90", "Ir -1.48 -2.09 -4.12", "Ir -2.83 0.24 -4.13", "O -4.23 1.02 -0.65", "O -1.52 -3.68 -0.65", "Ir -1.50 4.14 -1.90", "Ir 1.23 4.14 -1.96"]}, "run_times": ["the ground state of a slab in VASP, in PBEsol and then RPBE and then r²SCAN (71 atoms): 3,350 s on 16 vCPUs (AMD EPYC).", "a core hole of a slab in VASP, in PBEsol and then RPBE and then r²SCAN, 4 runs (71 atoms): 1,781 to 2,461 s each on 16 vCPUs (AMD EPYC)."]}